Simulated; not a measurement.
{"formula": "SnMoO4", "space_group": "I4_1md", "property": "orbital make-up of the electronic states", "method": {"name": "r²SCAN, with Löwdin's projections of the states", "program": "our DFT code", "known_error": "In our tests on 61 crystals, our DFT code and VASP agreed within 0.05 eV on a centre and 1 point on a share nine times in ten, but another choice of orbitals often changes a share by 10 to 60% of itself, and typically moves a centre by 0.1 eV, or by 0.3 for an early metal's d and 0.7 for a metal's p."}, "notes": ["Our DFT code projects the states on free atoms' orbitals, made orthogonal by Löwdin's method, and our own script averages over energy, so counts and shares are approximate.", "A shell's centre is the mean energy of the middle 80% of its filled states, over all its element's atoms, and its marks are the means around their 10% and 90% points. Its count includes its share of the bonds, so a formally empty shell has one too.", "What a shell has below the lowest energy that is counted, as in the 2s bands of N, O and F, is left out, so its count can be short.", "Energies are from the Fermi level, and states are counted down to −12 eV, or −17 for Sn 5s. A shell may have gaps between its marks, so its centre is a mean and needn't be a level. Weight in a distant band can pull a mark far out, and the centre too.", "Densities of states are of both spins, and are converged to about 5%, except beside narrow peaks and in dips. Those at the Fermi level are averaged over about 0.1 eV, so beside a steep edge they take in its tail.", "The rest of the states lies in shells that aren't named, such as most elements' outer s, or in no orbital, as between the atoms. Most metals' empty p shells aren't projected on, so their neighbours' counts and shares take in part of that weight.", "These states are calculated without spin–orbit coupling, which would split Sn 5p.", "The remaining notes are on the crystal's structure and ground state.", "Without a U, r²SCAN can turn an insulating oxide or halide with moments into a metal.", "r²SCAN can give a metal moments that are too large, or that the real one lacks, and can choose the wrong order."], "structure": {"cell": {"a": 6.639, "c": 6.411}, "sites": [["Sn", "4a", 0, 0, 0], ["Mo", "4a", 0, 0, 0.5002], ["O", "8b", 0, 0.1931, 0.2509], ["O", "8b", 0, 0.1977, 0.7454]], "relaxed_in": "r²SCAN", "starting_structure": "a calculated one, made by putting other elements into a structure from the Materials Project or the Crystallography Open Database and relaxing it with the learned potential PET-OMat"}, "values": {"filled_shells": {"Sn 5s": {"electrons_per_atom": 0.6, "centre_eV": -8.67, "lower_mark_eV": -9.9, "upper_mark_eV": -3.9}, "Sn 5p": {"electrons_per_atom": 0.9, "centre_eV": -6.47, "lower_mark_eV": -8.0, "upper_mark_eV": -4.1}, "Mo 4d": {"electrons_per_atom": 3.8, "centre_eV": -4.0, "lower_mark_eV": -7.6, "upper_mark_eV": -0.5}, "O 2p": {"electrons_per_atom": 5.0, "centre_eV": -5.0, "lower_mark_eV": -7.7, "upper_mark_eV": -3.2}}, "states_at_the_fermi_level_per_eV_per_atom": 0.12, "mean_states_per_eV_per_atom_in_ranges_from_the_fermi_level": {"−1.5 to 0 eV": 0.22, "−0.3 to 0 eV": 0.21, "0 to 0.3 eV": 0.094, "0 to 1.5 eV": 0.22}, "shares_at_the_fermi_level_percent": {"Mo 4d": 66, "O 2p": 29, "Sn 5p": 1, "Sn 5s": 1, "the rest": 3}, "states_at_the_fermi_level_per_eV_per_atom_of_its_element": {"Sn 5s": 0.006, "Sn 5p": 0.008, "Mo 4d": 0.48, "O 2p": 0.053}}, "ground_state": {"method": "r²SCAN", "program": "our DFT code", "energy_above_hull_meV_per_atom": 72, "magnetic_order": "ferromagnetic"}, "notes_on_the_results": {"notes": ["Within 1.5 eV of the Fermi level the density of states, per eV and atom and averaged over about 0.1 eV, is highest (0.41) at −0.95 eV. It stays above half of that from −1.13 to −0.63 eV. Within 1.5 eV of the Fermi level it is lowest (0.047) at the lower end of that range."]}, "run_times": {"this_property": ["Our DFT code, r²SCAN single point with density of states (12 atoms, 8×8×8 k-mesh, 14×14×14 k-mesh for the density of states, spin-polarised): 34 s on 16 vCPUs (AMD EPYC)."]}}